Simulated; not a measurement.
{"film": "amorphous InGaZnO₄ of low density (5.53 g/cm³)", "defect": "an oxygen vacancy", "series": "Oxygen vacancies in amorphous InGaZnO₄ of low density (5.53 g/cm³), from site to site", "method": "Plane-wave PAW DFT in our DFT code, at the one k-point (¼, ¼, ¼) and at the film's own fixed lattice. r²SCAN found the structures, with the middle of a smooth cutoff at 330 eV in the searches and then at 540 eV. HSE06, DD-PBE0 and HISS are single points at those structures, at 510 eV. DD-PBE0 has 1/ε∞ = 0.292 of exact exchange, by the film's calculated ε∞, and HISS is a double range-separated hybrid. An even number of electrons was relaxed without spin, and then tested for a lower magnetic state in r²SCAN, but in the hybrids only at saddles with a narrow gap. \"HSE06, relaxed\" is no single point, but has each structure converged again in HSE06. At each charge DFT relaxed starting structures about the site, and for a full shell that stayed there a learned potential proposed more. The lowest form at the site was taken, which needn't be the lowest in the cell. Where hops were searched, it then settled, step by step, into any lower minimum that it reaches with its electrons kept, either over less than 0.2 eV or, if that minimum is no hop away, by a way no higher than its lowest hop. Values are for the settled form unless they say otherwise. A vacancy lies at that O site of the perfect film which is left over when all O are matched to those by the least movement, so it can move while trapped electrons stay on some of the same metals. An ionised one often settles at another site, and its main level then includes that move. Annealing, which wasn't done, would let an ionised one find lower sites and the glass close up further about it, and so raise its levels. A formation energy has the Fermi level at the conduction edge, counts O from ½O₂ and H from ½H₂ at rest, and has Kumagai and Oba's correction for a charge's images. A level (q/q′) is the Fermi level at which those charges tie. Levels are counted from the same method's conduction edge in the perfect cell, with its atoms at rest, so a negative one is in the gap and a positive one in the band. That edge is at Γ, from a 2×2×2 mesh. Electrons that spread over more than a quarter of the atoms are the band's, and give no value. Atoms' shares and charges, lengths and harmonic wavenumbers are r²SCAN's. A free energy adds the ideal gas and three modes for each atom that comes or goes, and no other change in the film's vibrations or edges. To see whether the glass itself had relaxed, each full shell's form was undone, with any missing O put back in the best of up to 25 holes. A form one hop away wasn't, and may include such a gain. It's the end of one of the lowest few hops, and others may end lower. In, Ga and Zn count as bonded to O within 2.65, 2.35 and 2.5 Å, and to H within 2.45, 2.2 and 2.25. A bond to O is broken or made if it passes that by 0.15 Å on both sides. Coordinates are in Å from the O, the vacant site, the H or the middle of two H.", "film's_making": "The film is modelled by 8 cubic, periodic and stoichiometric cells of 168 atoms, with no surface and no hydrogen of their own. A learned potential cooled each from a melt, at 10 K/ps from 1,900 to 700 K, in a swollen box that it then released, which left it less dense, with wider voids. r²SCAN relaxed the cells to zero pressure, though a cube keeps a shear stress of about 1 GPa, and aged them: it put a vacancy (neutral, and +2) or a proton at each O, or a hydride beside each metal atom, relaxed, undid that and relaxed again, and kept any form that was over 0.04 eV lower with no O–O or metal–metal bond. A wider search can still find lower ones. A sputtered or ALD film isn't made so, and its structure may differ.", "known_errors": "At 34 sites r²SCAN's search was repeated with twice the effort and another seed. Of their 60 forms, 49 kept their energy within 0.05 eV. Seven came out lower, by up to 0.4 eV (about 30% of r²SCAN's gap), and four higher, by up to 0.75. Forms in five compositions were relaxed again in cells eight times as large, in r²SCAN at the lower cutoff and with no new search. Some bare vacancies then gave their electrons to the band, and fell by 0.4 to 1.5 eV (30% of r²SCAN's gap or more), so the small cell can hold forms that a film wouldn't. They were all three neutral ones whose filled level lay within 0.3 eV of the conduction edge, three of 13 from there to 0.7, and seven of nine at +1 within 0.6, but none of 13 deeper forms. With electrons kept at the defect, 39 levels moved by 0.05 eV (root mean square; 4% of that gap), and 81 formation energies by 0.06, but 20 others, in which more than five atoms move over 0.5 Å, by 0.18 (15%). At the same structures, 16 r²SCAN levels differed in VASP by 0.04 eV, and 40 formation energies by 0.07 (root mean squares; 3 and 5% of the gap). From each method's conduction edge, 29 levels lay on average 0.57 eV higher in r²SCAN than in the RPA with G₀W₀'s edge, and 0.40 higher in HSE06 (19 and 14% of G₀W₀'s gap). DD-PBE0's and HISS's differed from the RPA's by 2 and 5% of it (root mean squares), though their gaps are 17% wider. Where the ionised vacancy barely stays at its site, how far it settles depends on the search. ", "lab_check": "We found no measured thermodynamic level or formation energy of this defect in an amorphous film, so those and their trends with composition are unchecked. In crystalline ZnO, each method makes the vacancy deep, with no stable +1 charge, as is observed. Its filled level's depth there was 32% (1.0 eV) less than its absorption peak's energy in HSE06, which misses our bar of 0.8 eV, and 9 to 11% less in DD-PBE0 and HISS. With no bar set, 53 neutral vacancies' filled levels in amorphous InGaZnO₄ were compared with the mean optical depths of states in two sorts of transistor, which were put down to vacancies only by comparison with DFT. On average HSE06's were 17 and 31% too shallow, DD-PBE0's 36 and 13% too deep, and HISS's within 15%. HSE06's gap of amorphous InGaZnO₄ is 21% under measured ones, and DD-PBE0's and HISS's are 8 to 9% over.", "cell": {"atoms": "In24 Ga24 Zn24 O96", "side_Å": 13.16, "film's_density_g/cm³": 5.53}, "site": "cell 4, site 114 (InGa2Zn), an O that was chosen at random, apart from its cell's others", "that_O_in_the_perfect_film": {"its_metals_(and_how_many_O_each_has)": "Ga at 1.86 Å (4 O), Zn at 1.98 Å (4 O), In at 2.29 Å (5 O), Ga at 2.29 Å (5 O)", "Bader_charge_e": -1.29, "electron's_potential_energy_over_the_mean_at_O_eV": 0.04, "atoms_within_3.5_Å_xyz": "O 0.00 0.00 0.00; Ga 1.66 -0.06 -0.85; Zn -0.82 -1.73 -0.50; In 0.95 0.34 2.05; Ga -1.80 1.02 -0.98; O -1.60 -0.62 -1.99; O 2.52 -0.44 0.76; O -2.49 1.01 0.81; O 0.13 2.21 1.87; O 1.61 -1.03 -2.37; O 2.34 1.58 -1.43; O -0.95 2.56 -1.65; O 0.13 -1.28 2.98; Ga -1.71 2.24 1.97; Zn -1.45 -2.03 2.40"}, "cell's_gap_eV": {"r²SCAN": 1.46, "HSE06": 2.6, "DD-PBE0": 3.71, "HISS": 3.5, "HSE06, relaxed": 2.68}, "calculated_static_permittivity_in_the_correction": 11.0, "charges": [{"charge": "+2", "starting_structures": "28, of which 10 went to another place or bonding", "has_settled_at_another_O_site": {"its_metals_(and_how_many_O_each_has)": "Ga at 1.94 Å (5 O), Zn at 2.02 Å (4 O), In at 2.11 Å (5 O), Zn at 2.27 Å (5 O)", "Bader_charge_e": -1.29, "electron's_potential_energy_over_the_mean_at_O_eV": 0.19}, "from_the_chosen_site_Å": 2.63, "film's_change": {"furthest_move": "O by 1.51 Å", "move_over_0.5_Å": "3 O and 4 Zn", "bonds_broken": "1 In–O and 5 Zn–O", "bonds_made": "1 In–O, 2 Ga–O and 4 Zn–O"}, "atoms_within_3.5_Å_xyz": "O 1.06 0.49 0.92; Zn 0.08 -1.18 0.93; O -1.62 1.55 0.10; Ga -0.16 1.96 1.11; In 1.58 -0.70 -1.61; O -1.66 -1.80 -0.12; O 1.30 -2.54 0.10; Ga 2.96 0.47 1.04; Zn -2.92 -0.75 -1.23; Zn -1.77 2.13 -1.73; O 2.07 1.21 -2.21; O 3.27 -0.66 -0.33; O -0.29 -2.26 2.53; O 0.36 -1.02 -3.27; O -2.26 0.44 -2.57; O 0.65 3.38 0.30", "formation_energy_eV": {"r²SCAN": 2.48, "HSE06": 2.74, "DD-PBE0": 3.76, "HISS": 3.92, "HSE06, relaxed": 2.82}, "of_which_the_images'_correction_in_r²SCAN_eV": 0.42, "formation_energy_at_the_chosen_site,_before_it_settles_eV": {"r²SCAN": 2.79, "HSE06": 3.02, "DD-PBE0": 4.0, "HISS": 4.13, "HSE06, relaxed": 3.11}}, {"charge": "+1", "starting_structures": "2, of which 2 gave electrons to the conduction band", "no_form": "r²SCAN found none here, and the hybrids weren't tried."}, {"charge": "0", "starting_structures": "34, of which 10 gave electrons to the conduction band", "trapped_electrons": {"of_the_highest_filled_level": "Ga with 3 O has 18% (and gains 0.64 e), Zn with 3 O has 17% (and gains 0.39 e)", "closest_of_those_metals": "Ga–Zn at 2.51 Å, against 3.01 in the perfect film"}, "film's_change": {"furthest_move": "O by 0.41 Å", "bonds_broken": "1 Zn–O"}, "atoms_within_3.5_Å_xyz": "Ga 1.49 -0.18 -0.74; Zn -0.50 -1.65 -0.34; O -1.32 -0.47 -1.74; In 1.10 0.30 2.13; Ga -2.01 1.12 -1.08; O -2.41 1.00 0.75; O 2.63 -0.39 0.79; O 0.20 2.12 1.79; O 2.19 1.52 -1.32; O 1.62 -0.95 -2.41; O -1.08 2.62 -1.68; O 0.14 -1.24 3.06; Ga -1.65 2.22 1.92; Zn -1.39 -2.01 2.38", "trapped_electrons'_Kohn–Sham_level_eV": {"r²SCAN": -0.37, "HSE06": -0.91, "DD-PBE0": -1.86, "HISS": -1.37, "HSE06, relaxed": -0.98}, "formation_energy_eV": {"r²SCAN": 3.76, "HSE06": 3.59, "DD-PBE0": 3.68, "HISS": 4.01, "HSE06, relaxed": 3.58}}], "level_(+2/0)_from_the_conduction_edge_eV": {"r²SCAN": 0.64, "HSE06": 0.42, "DD-PBE0": -0.04, "HISS": 0.04, "HSE06, relaxed": 0.38}, "stable_charge_at_the_conduction_edge,_before_any_hop": {"r²SCAN": "+2", "HSE06": "+2", "DD-PBE0": "0", "HISS": "+2", "HSE06, relaxed": "+2"}, "those_methods_agree_on_it": false, "levels_with_every_charge_at_the_chosen_site_eV": {"(+2/0)": {"r²SCAN": 0.48, "HSE06": 0.29, "DD-PBE0": -0.16, "HISS": -0.06, "HSE06, relaxed": 0.24}}, "notes": ["At charge +2, a plain relaxation, as the O left it, took the vacancy to another site, and lower than its form at the chosen site settled, so it settled from there instead.", "At charge 0, r²SCAN's search found a way under 0.2 eV high on which it gives electrons to the conduction band."], "note_on_the_runs": "A run of rough relaxations has up to four, with the time of all and the steps of the longest.", "run_times": ["rough r²SCAN relaxations of a search, in our DFT code, 27 runs (167 to 168 atoms): 66 to 561 s each on 8 vCPUs (AMD EPYC).", "relaxations with a learned potential, and not DFT, 2 runs (167 atoms): 3 s each on one shared H100.", "r²SCAN relaxation and single point, in our DFT code, 4 runs (167 to 168 atoms): 238 to 671 s each on 8 vCPUs (AMD EPYC, Intel Xeon).", "single points in HSE06, DD-PBE0, HISS, with the search for lower states, in our DFT code (167 atoms): 92 s on one H100.", "HSE06 relaxation and single point, in our DFT code (167 atoms): 24 s on one H100.", "rough r²SCAN relaxations of a search, in our DFT code, 7 runs (168 atoms): 369 to 2,908 s each on 4 vCPUs (AMD EPYC, Intel Xeon).", "single points in HSE06, DD-PBE0, HISS, with the search for lower states, in our DFT code, 3 runs (167 to 168 atoms): 39 to 48 s each on one H200.", "HSE06 relaxation and single point, in our DFT code, 3 runs (167 to 168 atoms): 21 to 29 s each on one H200.", "the molecule O₂ in each method, in our DFT code (2 atoms): 229 s on 8 vCPUs (AMD EPYC).", "r²SCAN force constants by finite differences, in our DFT code (168 atoms): 326 s on 8 vCPUs (AMD EPYC).", "single points in r²SCAN, HSE06, DD-PBE0, HISS, with the search for lower states, in our DFT code (168 atoms): 142 s on one H200.", "single points in HSE06, with the search for lower states, in our DFT code (168 atoms): 42 s on one H200."]}